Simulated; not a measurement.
{"formula": "In2P2S6", "space_group": "Pc", "property": "Bader charges", "method": {"name": "r²SCAN+rVV10, with Bader's analysis of the density", "program": "our DFT code", "known_error": "In our tests on over 100 crystals, our DFT code's and VASP's mean charges of an element differed by 0.01 e in the median, and by about 0.3 e at most, in perchlorates, where our DFT code's match a calculation with all the electrons."}, "notes": ["Sites are numbered by element in the order of the structure's list, and are given only where an element's atoms differ by 0.05 e or more.", "A Bader charge is not an oxidation state: in a salt it's usually smaller, and in an alloy it also counts how the atoms share the space.", "Our own script averages the atoms' charges, and gives any maximum of the density on a bond between two like atoms of a non-metal or metalloid to those atoms."], "caution": "The crystal's structure or ground state is in some doubt; see the notes after the results.", "values": {"mean_charges_e": {"In": 1.07, "P": 1.3, "S": -0.79}, "charges_of_unlike_sites_e": {"In1": 1.4, "In2": 0.75, "P1": 1.35, "P2": 1.24, "S1": -0.78, "S2": -0.9, "S3": -0.77, "S4": -0.74, "S5": -0.79, "S6": -0.76}, "mean_basin_volumes_Å3": {"In": 22.2, "P": 11.2, "S": 28.5}}, "structure": {"cell": {"a": 6.404, "b": 7.716, "c": 11.574, "beta": 123.32}, "sites": [["In", "2a", 0, 0.0576, 0], ["In", "2a", 0.4236, 0.4193, 0.5486], ["P", "2a", 0.1003, 0.3135, 0.7434], ["P", "2a", 0.3505, 0.0818, 0.844], ["S", "2a", 0.1384, 0.1018, 0.3597], ["S", "2a", 0.2904, 0.525, 0.7611], ["S", "2a", 0.4508, 0.0169, 0.2182], ["S", "2a", 0.6453, 0.1847, 0.0209], ["S", "2a", 0.857, 0.2467, 0.5403], ["S", "2a", 0.9518, 0.3423, 0.8627]], "relaxed_in": "r²SCAN+rVV10", "starting_structure": "a calculated one from the Alexandria database"}, "ground_state": {"method": "r²SCAN+rVV10", "program": "our DFT code", "energy_above_hull_meV_per_atom": 135, "magnetic_order": "none"}, "notes_on_the_results": {"notes": ["The remaining notes are on the crystal's structure and ground state.", "At its size, the gap in r²SCAN+rVV10 is typically 20 to 40% too narrow, by our tests, and can be under half the real one."]}, "run_times": {"this_property": ["Our DFT code, r²SCAN+rVV10 single point with Bader charges (20 atoms, 80 k-points): 23 s on 16 vCPUs (AMD EPYC)."]}}